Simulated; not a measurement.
{"formula": "NiTeO3", "space_group": "Pnma", "property": "magnetic ground state among collinear orders", "method": {"name": "r²SCAN+U (U = 2.4 eV on Ni)", "program": "dft", "known_error": "On oxides and halides with a U in our tests, it told rightly whether a magnet has a net moment or is an antiferromagnet in 158 of 184, missed measured ordered moments by 0.3 μB on average, and gave an order to 10 of 11 that really have none. Its competing phases and elements may have used any of our builds. Put on one zero, their energies agreed within 0.13 meV per atom in nine of ten, but about one magnetic run in fifty ended in another state."}, "notes": ["The moments are spins alone, and a site's is that within a sphere whose radius is about 0.4 of its atom's shortest bond.", "The values with spin–orbit coupling rest on a further run, with no atom moved and the spins started along c. All the others leave it out.", "In our tests on oxides of divalent Mn or Ni, the gap in r²SCAN with a U was mostly too narrow, by up to 1.8 eV."], "caution": "Some of these results are doubtful; see the notes after them.", "values": {"magnetic_order": "antiferromagnetic", "kind_of_order_is_decided_in_this_method": true, "net_moment_μB_per_formula_unit": 0.0, "site_moments_μB": {"Ni": [1.7, -1.7]}, "with_spin_orbit": {"sizes_of_spin_moments_μB": {"Ni": 1.7}}, "without_it_on_the_same_k_points": {"sizes_of_spin_moments_μB": {"Ni": 1.7}}, "list_of_orders": [{"order": "the ground state's order (spins opposed in all of the Ni–Ni pairs at 3.76 Å, all at 3.97 Å and none at 5.23 Å)", "energy_meV_per_magnetic_atom": -24}, {"order": "spins opposed in half of the Ni–Ni pairs at 3.76 Å, all at 3.97 Å and none at 5.23 Å", "energy_meV_per_magnetic_atom": -21}, {"order": "spins opposed in none of the Ni–Ni pairs at 3.76 Å, all at 3.97 Å and none at 5.23 Å", "energy_meV_per_magnetic_atom": -17.9}, {"order": "spins opposed in all of the Ni–Ni pairs at 3.76 Å, half at 3.97 Å and none at 5.23 Å", "energy_meV_per_magnetic_atom": -15.1}, {"order": "parallel spins", "energy_meV_per_magnetic_atom": 0}]}, "structure": {"cell": {"a": 5.977, "b": 7.512, "c": 5.231}, "sites": [["Ni", "4a", 0, 0, 0], ["Te", "4c", 0.0146, 0.25, 0.4847], ["O", "4c", 0.4468, 0.25, 0.6587], ["O", "8d", 0.1805, 0.5634, 0.6413]], "relaxed_in": "r²SCAN+U (U = 2.4 eV on Ni)", "starting_structure": "a calculated one from the Materials Project"}, "ground_state": {"method": "r²SCAN+U", "program": "dft", "energy_above_hull_meV_per_atom": 44}, "notes_on_the_results": {"notes": ["By their coarse meshes of k-points, the list's energies can be several meV off.", "Learned potentials relaxed some other structures of this formula and put them higher, and DFT didn't calculate them, so one may still be lower.", "Spins are opposed in all of the Ni–Ni pairs at 3.76 Å and in all at 3.97 Å. The spins form alternating (110) layers, 2.3 Å apart.", "This is the lowest state found from 18 collinear starts. The list's distances and energies, per Ni, are from rougher runs with fewer k-points, on the structure relaxed from parallel spins. With the full k-points, and relaxed only where that promised a gain, this state lies 24 meV per Ni below parallel spins. Relaxing this order promised next to no gain, so its structure is the one to which the parallel start relaxed. The list leaves out further states, from −14.1 up."]}}